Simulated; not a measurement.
{"formula": "Hf2Ti", "space_group": "Pnma", "property": "electric field gradients and quadrupole couplings", "method": {"name": "r²SCAN", "program": "dft", "known_error": "In our tests on 74 crystals, 83 quadrupole couplings of various elements lay typically 10% from the measured ones, and within 25% four times in five, though small ones can be far off."}, "notes": ["The gradients are for atoms at rest. Vzz is the tensor's principal value of largest size. A coupling is the size of eQVzz/h, for the isotope's tabulated quadrupole moment Q (Stone, IAEA, INDC(NDS)-0833, 2021). A site's number counts its element's sites in the structure's order.", "Spin–orbit coupling is left out, which can move the gradients at and beside Hf. In our tests it moved some heavy elements' by next to nothing, and Bi's in Bi₂Se₃ by over half."], "caution": "Some of these results are doubtful; see the notes after them.", "structure": {"cell": {"a": 8.419, "b": 3.055, "c": 9.67}, "sites": [["Hf", "4c", 0.0672, 0.25, 0.1345], ["Hf", "4c", 0.1028, 0.25, 0.6103], ["Ti", "4c", 0.2517, 0.25, 0.875]], "relaxed_in": "r²SCAN", "starting_structure": "a calculated one from the Open Quantum Materials Database"}, "values": {"sites": {"Hf1": {"Vzz_1e21_V_per_m2": 8.74, "asymmetry": 0.01, "isotope": "177Hf", "quadrupole_coupling_size_MHz": 712, "highest_NQR_line_MHz": 153}, "Hf2": {"Vzz_1e21_V_per_m2": -6.67, "asymmetry": 0.9, "isotope": "177Hf", "quadrupole_coupling_size_MHz": 543, "highest_NQR_line_MHz": 106}, "Ti": {"Vzz_1e21_V_per_m2": 2.39, "asymmetry": 0.3, "Vzz_axis": "along b (towards a neighbouring Ti)", "isotope": "49Ti", "quadrupole_coupling_size_MHz": 14.3, "highest_NQR_line_MHz": 3.03}}}, "ground_state": {"method": "r²SCAN", "program": "dft", "energy_above_hull_meV_per_atom": 33, "magnetic_order": "none"}, "notes_on_the_results": {"notes": ["At Hf1 and Hf2, a coarser mesh of k-points may change the gradient by up to a quarter, or by 0.04 × 10²¹ V/m² where it is small.", "Where the asymmetry is near 1, Vzz's sign and axis say little."]}, "run_times": {"this_property": ["r²SCAN single point with electric field gradients, 2 runs (12 atoms): 25 s (400 k-points) and 42 s (750 k-points) on 16 vCPUs (Intel Xeon)."]}}